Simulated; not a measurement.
{"material": "amorphous Ta₆₄La₃₆ oxide", "nominal_atomic_percent": {"La": 11.46, "O": 68.15, "Ta": 20.38}, "how_its_cells_were_made": "The learned potential PET-MAD-S 1.6 cooled 6 melts of about 100 atoms (starting temperature 4000 to 4400 K) at 88 to 97 K/ps, with its pressure corrected to DFT's, to 45% of their starting temperature, and then to 300 K in a few ps. VASP, in r²SCAN+rVV10 without spin, then relaxed each glass's atoms and volume at 0 K. Springs kept the hot anions from pairing. So fast a quench leaves more disorder than a real glass has, and the composition may really crystallise or unmix.", "cell": "Number 5 of 6. One cell's values scatter about the glass's.", "atoms_in_the_cell": {"La": 12, "O": 68, "Ta": 20}, "structure": {"method": "A learned potential's quench, last relaxed in r²SCAN+rVV10 by our DFT code.", "cubic_cell_side_angstrom": 11.428, "positions_angstrom": {"La": [[8.01, 6.64, 6.06], [8.25, 7.3, 1.54], [3.68, 7.22, 10.11], [6.9, 1.47, 2.24], [2.22, 4.82, 6.48], [3.14, 7.09, 3.02], [3.53, 1.02, 7.95], [2.43, 10.69, 3.89], [3.5, 8.14, 6.57], [0.57, 3.89, 10.65], [9.83, 10.89, 3.8], [7.13, 1.46, 8.97]], "O": [[1.69, 0.59, 9.45], [5.26, 3.07, 0.93], [10.48, 11.09, 10.96], [6.5, 9.2, 6.03], [4.68, 1.27, 10.1], [2.35, 2.37, 6.12], [5.14, 8.46, 8.38], [0.45, 10.66, 2.21], [8.49, 9.13, 10.66], [6.99, 3.75, 9.67], [9.22, 0.78, 1.8], [8.95, 9.61, 1.87], [9.58, 3.23, 9.68], [9.66, 5.57, 11.16], [7.66, 7.93, 3.9], [1.51, 5.98, 10.07], [5.09, 2.95, 7.9], [9.73, 3.68, 3.63], [8.18, 10.62, 8.51], [8.41, 1.5, 4.44], [1.11, 6.32, 2.43], [4.37, 6.73, 0.91], [5.94, 8.85, 2.03], [2.51, 1.75, 3.6], [4.22, 4.9, 2.72], [4.26, 4.03, 5.39], [10.67, 5.4, 8.66], [1.52, 8.82, 5.07], [10.37, 7.88, 7.5], [3.09, 9.37, 1.93], [6.72, 5.57, 7.63], [0.7, 0.2, 5.15], [7.06, 5.6, 0.15], [1.41, 9.91, 10.92], [11.11, 6.41, 4.89], [10.04, 9.04, 5.16], [2.53, 10.35, 7.55], [2.96, 6.47, 5.17], [5.69, 6.49, 4.9], [9.7, 6.21, 2.71], [4.55, 9.4, 10.82], [4.96, 0.33, 1.46], [0.91, 4.01, 4.4], [11.19, 1.62, 3.33], [2.74, 3.15, 11.08], [8.56, 3.18, 1.04], [4.35, 9.07, 4.37], [7.29, 4.25, 5.01], [1.87, 8.33, 8.96], [11.28, 4.09, 1.59], [5.7, 11.28, 7.94], [10.94, 10.28, 8.29], [10.71, 2.51, 6.05], [7.95, 8.15, 8.09], [8.54, 2.54, 7.22], [10.72, 8.12, 9.99], [2.53, 0.66, 0.86], [6.98, 10.81, 3.64], [1.18, 6.89, 7.12], [7.43, 0.39, 11.29], [4.24, 0.58, 5.45], [0.58, 3.3, 8.2], [4.85, 5.08, 10.43], [6.62, 5.28, 2.49], [3.93, 5.75, 8.04], [5.5, 2.62, 3.7], [9.55, 4.76, 6.39], [11.42, 1.8, 0.57]], "Ta": [[0.34, 6.95, 8.93], [0.81, 11.35, 0.54], [10.21, 3.65, 7.85], [8.79, 3.09, 5.29], [5.62, 4.83, 4.15], [10.27, 2.5, 1.96], [1.27, 10.26, 8.98], [4.65, 9.9, 1.11], [5.46, 4.64, 8.59], [8.85, 10.68, 0.33], [11.42, 7.97, 5.78], [9.44, 9.11, 8.88], [6.29, 9.17, 4.03], [3.94, 2.22, 4.7], [11.24, 5.3, 3.21], [8.39, 4.32, 10.96], [0.78, 2.07, 4.96], [5.31, 5.09, 0.99], [3.91, 1.87, 0.2], [6.52, 9.58, 7.85]]}}, "density": {"method": "The volume that VASP's r²SCAN+rVV10 gave after the learned potential's quench.", "known_error": "It was 4% from the measured density (root mean square) in 45 oxide glasses and dense films.", "g_per_cm3": 7.09}, "thermal_conductivity": {"method": "Calculated by the harmonic theory of Allen and Feldman, in r²SCAN+rVV10 without spin, by our plane-wave PAW DFT code. That relaxed the cell's atoms again at its volume, to 0.003 eV/Å, and found its force constants by perturbation theory, at 500 eV and Γ. They were interpolated to 4×4×4 wavevectors, with the long-ranged forces of the Born charges. A mode's diffusivity sums its couplings to the others by the heat flux, and we gave that sum's delta function a Gaussian's standard deviation of 0.97 meV, which is four spacings of the lower half of the modes. The modes have Bose–Einstein statistics, and the structure is frozen at every temperature. Anharmonicity, the long free paths of sound waves, any electrons' heat and a film's interfaces are left out.", "known_error": "It usually reads low, and it failed its check on films. For about 55 bulk oxide glasses at room temperature, it gave a median 0.8 of the measured value, and 0.65 to 1.1 for eight in ten. About a quarter of those were measured as diffusivities, which we multiplied by our own heat capacities. For 19 oxide and nitride films the median was 0.8 too, but that range was 0.5 to 1.6, and it predicted the changes between one laboratory's films no better than assuming none. In–Zn and In–Ga–Zn oxides read 0.45 to 0.75, and no oxide of Hf or Zr could be checked. Other temperatures are nearly unchecked, and the cold values can be much lower still, as Si₃N₄'s was at 100 K.", "at_300_k_w_per_m_k": 0.663, "along_x_y_and_z_at_300_k_w_per_m_k": [0.655, 0.64, 0.693], "by_temperature_w_per_m_k": {"100 K": 0.371, "150 K": 0.484, "200 K": 0.564, "250 K": 0.621, "300 K": 0.663, "400 K": 0.716, "500 K": 0.746, "600 K": 0.764}}, "dielectric_response": {"method": "Perturbation theory in r²SCAN+rVV10 by our DFT code, on a shifted 2×2×2 mesh, with the ions' part from the harmonic modes at Γ. One soft mode can dominate that part in a cell.", "known_error": "These weren't themselves checked against measurements. In 356 oxide cells both constants were a median 2% above those of a method in VASP, whose static constant erred by about 25% against measured oxides. That one was 1.6 to 1.8 times too high for five of nine films with much La or Zr, and only 0.4 to 0.6 of the four highest measured constants, those of Nb₂O₅, SrTa₂O₆, LaLuO₃ and a bismuth borate.", "electronic_dielectric_constant": 4.05, "static_dielectric_constant": 21.7, "mean_born_charges_e": {"La": 4.41, "O": -2.39, "Ta": 5.46}}, "run_times": ["r²SCAN+rVV10 relaxation, perturbation theory with a field and Allen–Feldman sums in our DFT code (100 atoms): 672 s on 16 vCPUs (AMD EPYC)."]}